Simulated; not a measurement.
{"property": "adsorption energy", "adsorbate": "N", "adsorbate_name": "nitrogen atom", "adsorbate_formula": "N", "surface": "bare Ir(111)", "series": ["Adsorption of single atoms on bare Ir(111), changing the element", "Adsorption of NHx on bare Ir(111), changing the number of H", "Adsorption of N on the close-packed faces of bare metals, changing the metal"], "definition": "The energy of the slab with one adsorbate, less those of the relaxed clean slab and the free adsorbate, so that a negative one means binding. It has no zero-point, thermal or spin–orbit term.", "method": "Plane-wave PAW DFT, with a dipole correction and Gaussian smearing of 0.2 eV, extrapolated to none. r²SCAN+rVV10 relaxed the slabs at a cutoff of 570 eV with a shifted 2×2 mesh, and their energies are single points with a shifted 3×3 mesh. rev-vdW-DF2, vdW-DF2 and RPBE each relaxed the lowest structure and its references again, with no search of its own (so a looser form may be lower in it) and with the slab scaled to its own lattice, at 510 eV (570 for vdW-DF2). The free adsorbate is in a box, at Γ with 0.01 eV of smearing. The DFT code's cutoffs are the middle of a smooth edge, and its single points have its search for lower electronic states. The slab's runs have no spin, and that with the adsorbate was tested for a magnetic state.", "slab": "The slab was cut from the bulk crystal, with 4 atomic layers. The lowest 2 are held at the bulk's places. Its cell has 64 Ir, and one adsorbate on one side, which is 0.98 per nm².", "search": "The learned potential PET-MAD with D3 and another learned potential proposed poses from 128 starts and 8 further moves. DFT took a few steps in 3 trials, and went on to relax 2. The search didn't look for reactions with the surface or for sites beneath it, which may lie lower. Starts were put in contact, so a barrier may lie between the gas and a structure here.", "known_errors": "Against 21 measured energies of atoms, CH₃, CO and NO on late transition metals, most at a higher coverage than ours, r²SCAN+rVV10 failed our check. It missed them by 0.55 eV on average (23% of their mean), always binding too strongly, and changes between like cases by 0.14 eV (38%). The other methods' errors in the energies were 20% in rev-vdW-DF2, 8% in vdW-DF2 and 8% in RPBE. For CO and NO alone r²SCAN+rVV10's error was 51%, and it put CO on another site on 4 of 5 metals where it is measured on top. Against the RPA on its own structures, on Cu, Ru, Mo and TiN, r²SCAN+rVV10 bound molecules more strongly by 0.42 eV on average (44%, in 38 cases), and atoms and radicals by 0.45 eV (12%, in 17). rev-vdW-DF2 did so by 21% and 13%. In 70 random cases, two searches that were at least as thorough as this one differed by over 0.05 eV in five (by up to 1.2 eV, or about 50%), and in a sixth only one of them found a minimum with the molecule whole. So a lower structure is missed in a few per cent or more. In 25 cases, 1.3 to 2 times the area moved the energy by 0.02 eV on average (1%), and 0.19 at most. On ten metallic faces two more held layers moved CO's and O's energies by 0.06 eV on average (2%), and by 0.13 at most. ", "adsorption_energy_eV": {"r²SCAN+rVV10": -5.07, "rev-vdW-DF2": -5.37, "vdW-DF2": -4.93, "RPBE": -4.92}, "in_r²SCAN+rVV10": {"geometry": {"about": "A bond here is a distance within 0.4 Å of the sum of two covalent radii, or 0.3 Å with H.", "binding": "It is bonded to 3 Ir of the surface, in a hollow with an atom of the next layer beneath it.", "bonds_to_the_surface": {"adsorbate N to surface Ir": {"ang": [1.94, 1.94, 1.94], "bond_index_ICOBI": [0.72, 0.72, 0.71]}}, "height_of_its_lowest_N_over_the_outermost_Ir_ang": 1.11, "largest_move_in_the_slab_but_for_H_ang": {"Ir": 0.11}, "shortest_distance_to_its_periodic_images_ang": 10.84}, "parts_of_the_energy_eV": {"straining_the_slab": 0.3, "joining_the_two_in_those_shapes": -5.37}, "rVV10's_term_within_the_whole_eV": -0.13, "bader_charges_e": {"net_on_the_adsorbate's_atoms": -0.79, "at_its_closest_bonds_before_and_after": {"surface Ir": [-0.07, 0.21]}}, "work_function_clean_and_covered_eV": [5.63, 5.65], "d_band_centre_of_the_clean_site_from_the_fermi_level_eV": {"Ir": -2.32}, "moments_muB": {"free_adsorbate": 3.0, "clean_slab": 0.0, "slab_with_the_adsorbate": 0.0, "of_which_on_the_adsorbate_by_hirshfeld": 0.0}, "vibrations": {"about": "Harmonic and unscaled. The slab is fixed. Modes against the surface are rough, and those under 100 cm⁻¹ aren't listed.", "adsorbed_per_cm": [551, 477, 466], "change_of_zero_point_energy_on_adsorption_eV": 0.09}, "other_relaxed_structures": [{"binding": "It is bonded to 3 Ir of the surface, in a hollow with no atom of the next layer beneath it.", "closest_bonds": ["adsorbate N to surface Ir, 1.95 Å", "adsorbate N to surface Ir, 1.95 Å"], "energy_from_the_same_zero_eV": -5.0}], "structure": {"about": "In Å, from the slab's nearest atom, with z along the outward normal.", "cell_ang": [[10.844, 0.0, 0.0], [-5.422, 9.391, 0.0], [0.0, 0.0, 24.0]], "adsorbate": ["N 0.00 -1.63 1.04"], "nearest_atoms_of_the_slab": ["Ir 0.00 0.00 0.00", "Ir -1.42 -2.45 0.00", "Ir 1.41 -2.45 0.00", "Ir 0.00 -1.63 -2.29", "Ir 2.76 -0.04 -0.08", "Ir 0.00 -4.82 -0.08", "Ir -2.77 -0.04 -0.08", "Ir -1.35 0.70 -2.24", "Ir -2.70 -1.63 -2.24", "Ir 1.35 0.70 -2.24"]}}, "as_the_other_functionals_relaxed_it": {"rev-vdW-DF2": {"lattice_longer_by_percent": 0.6, "bond_from_its_N_to_Ir_ang": 1.95}, "vdW-DF2": {"lattice_longer_by_percent": 4.0, "bond_from_its_N_to_Ir_ang": 1.98}, "RPBE": {"lattice_longer_by_percent": 1.4, "bond_from_its_N_to_Ir_ang": 1.96}}, "orbital_levels_from_the_vacuum_eV": {"about": "An empty level within 1.2 eV of the vacuum is left out.", "r²SCAN+rVV10": {"free_adsorbate": {"highest_filled": -8.85, "lowest_empty": -3.11}}}, "runs_below": "They are those on the slab with its adsorbate, and any that ran out of memory. The references' had like inputs, and are left out with their warnings. The first steps were stopped after six on purpose, which the DFT code can call a failure.", "run_times": ["relaxations with a learned potential, and not DFT (65 atoms): 7 s on one shared H100.", "search for poses with the learned potential PET-MAD-S 1.6.0 and D3 (65 atoms): 286 s on 16 vCPUs (AMD EPYC).", "r²SCAN+rVV10 first steps from several poses in the DFT code (65 atoms): 463 s on 8 vCPUs (AMD EPYC).", "r²SCAN+rVV10 forces at displaced structures, for vibrations, in the DFT code (65 atoms): 446 s on 8 vCPUs (AMD EPYC).", "r²SCAN+rVV10 single point (65 atoms): 1,346 s on 16 vCPUs (AMD EPYC).", "r²SCAN+rVV10 single point (65 atoms): 395 s on 8 vCPUs (AMD EPYC).", "rev-vdW-DF2 relaxation (65 atoms): 138 s on 8 vCPUs (AMD EPYC).", "rev-vdW-DF2 single point (65 atoms): 118 s on 8 vCPUs (AMD EPYC).", "vdW-DF2 relaxation (65 atoms): 181 s on 8 vCPUs (AMD EPYC).", "vdW-DF2 single point (65 atoms): 104 s on 8 vCPUs (AMD EPYC).", "RPBE relaxation (65 atoms): 108 s on 8 vCPUs (AMD EPYC).", "RPBE single point (65 atoms): 110 s on 8 vCPUs (AMD EPYC)."]}